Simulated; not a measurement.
{"formula": "CaCO3", "space_group": "R-3c", "property": "relaxed structure and ground state", "method": {"name": "optB88-vdW", "program": "VASP 6.6.1", "in_general": "The crystal is relaxed with density functional theory in VASP, a plane-wave PAW code, using optB88-vdW, a nonlocal van der Waals functional, with spin. DFT starts from a learned potential's guess (PET-MAD or PET-OMat) where that lies near the starting structure, and from the starting structure too where the guess goes far. A few collinear magnetic orders are tried wherever a moment survives, and the relaxation keeps the starting symmetry unless such an order lowers it. All this is at 0 K, for perfectly ordered crystals, without zero-point energy, spin–orbit coupling or a Hubbard U. VASP gives the energies, forces and stresses, and our own optimiser moves the atoms and the cell, with the stress corrected for the finite cutoff."}, "values": {"volume_Å3_per_atom": 12.27, "density_g_per_cm3": 2.71, "formation_energy_eV_per_atom": -2.467, "band_gap_eV": 5.09, "least_direct_gap_eV": 5.16, "magnetic_order": "none"}, "structure": {"cell": {"a": 5.021, "c": 16.867}, "sites": [["Ca", "6b", 0, 0, 0], ["C", "6a", 0, 0, 0.25], ["O", "18e", 0.2581, 0, 0.25]], "relaxed_in": "optB88-vdW", "starting_structure": "a measured one from the Crystallography Open Database", "before_relaxation": {"space_group": "R-3c", "cell": {"a": 4.988, "c": 17.061}, "sites": [["Ca", "6b", 0, 0, 0], ["C", "6a", 0, 0, 0.25], ["O", "18e", 0.2567, 0, 0.25]]}}, "measured": ["Measured at 297 K: a = 4.988 Å and c = 17.061 Å (Markgraf and Reeder, American Mineralogist 70, 590, 1985; COD 9000965). The relaxed volume is 0.2% larger. In the measured cell, the relaxed fractional coordinates put every atom within 0.01 Å of its measured place."], "notes_on_the_results": {"notes": ["Relaxed CaCO₃: space group R-3c, 10 atoms in the primitive cell, 12.27 Å³ per atom, 2.71 g/cm³", "Neighbours: Ca has 6 O at 2.36 Å [CaO₆ octahedron]. C has 3 O at 1.30 Å. O has 1 C at 1.30 Å and 2 Ca at 2.36 Å.", "Formation energy: −2.467 eV per atom, from fcc Ca (space group Fm-3m), graphite (space group P6_3/mmc) and O₂ molecules.", "Magnetism: no moments survive from a start with parallel spins.", "Band gap (optB88-vdW): 5.09 eV, indirect, from the zone-boundary point k = (0, 0.5, 1) to a point near k = (0, 0, 1.14). The least direct gap is 5.16 eV, at the zone-boundary point k = (0, 0.5, 1). Here k is in the reciprocal axes of the conventional cell."]}, "run_times": {"this_calculation": ["VASP, optB88-vdW single point, 2 runs (10 atoms): 38 s (196 k-points) and 42 s (50 k-points, spin-polarised, light settings) on 16 vCPUs.", "The learned potential PET-OMat, finite-difference Hessian to precondition DFT's relaxation (10 atoms): 12 s on 4 vCPUs (Intel Xeon).", "VASP, optB88-vdW relaxation (10 atoms, 50 k-points, 3 steps): 58 s on 16 vCPUs (AMD EPYC).", "VASP, optB88-vdW single point with band energies (10 atoms, 108 k-points, bands at 78 k-points): 50 s on 16 vCPUs (Intel Xeon).", "Together these used 51 vCPU-minutes."]}}